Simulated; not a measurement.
{"formula": "K2ZrSi3O9", "space_group": "P6_3/m", "property": "point defect", "of": {"defect": "Zr vacancy"}, "method": {"name": "r²SCAN supercell at one k-point, searched from several starting structures in PBEsol, corrected for its size, and set against HSE06's band edges", "program": "VASP 6.6.1, with our DFT code for the band edges and the permittivity, and pydefect 0.10.1 for the correction"}, "notes": ["Charges from +2 to −4 were calculated, in a supercell of 90 atoms whose images lie 10.2 Å apart. There, at one mean-value k-point, away from Γ, VASP relaxed 34 defect structures with PBEsol, and then, with r²SCAN, the best at each charge that the defect held. A relaxation stops, often at its first step in the second functional, once it is predicted to gain under 4 meV more in the first or 8 meV in the second, and that gain is counted. One that runs out of steps may have up to 50 meV left. The size correction (after Kumagai and Oba) uses a static permittivity of 8.8 to 9.4 by axis.", "Each charge's spin was chosen at a k-point that splits degenerate levels, and in PBEsol unless another came close there, so a higher one may be the true one. Only the nearest neighbours are listed, so longer bonds may be left out.", "The remaining notes are on the crystal's structure and ground state.", "The gap in r²SCAN is typically 20 to 30% too narrow, by our tests."], "caution": "Some of these results are doubtful; see the notes after them.", "values": {"stable_charges": null, "transition_levels": null, "formation_energy_with_fermi_level_at_valence_band_top_eV": null, "formation_energy_with_fermi_level_in_mid_gap_eV": null}, "structure": {"cell": {"a": 6.927, "c": 10.242}, "sites": [["K", "4f", "1/3", "2/3", 0.0547], ["Zr", "2b", 0, 0, 0], ["Si", "6h", 0.3859, 0.1241, 0.25], ["O", "6h", 0.4841, 0.3949, 0.25], ["O", "12i", 0.0161, 0.7611, 0.6167]], "relaxed_in": "r²SCAN", "starting_structure": "a measured one from the Crystallography Open Database"}, "ground_state": {"method": "r²SCAN", "program": "our DFT code", "energy_above_hull_meV_per_atom": 0, "magnetic_order": "none"}, "notes_on_the_results": {"notes": ["The band edges are HSE06's, by our DFT code, 6.7 eV apart. Aligned by the mean electrostatic potential, HSE06's valence-band top lies 0.81 eV below r²SCAN's, and its conduction-band bottom 0.24 eV above r²SCAN's, whose gap is 5.63 eV with the supercell's settings. Unless it is said below, a deep level stays put while those edges move, so its depth changes by that edge's shift.", "The defect's levels aren't settled, since at a charge of +1 and −1 a run didn't finish or didn't settle, and at a charge of +2, 0, −2 and −4 the whole cell rearranged. Started from the same rearrangement, the perfect supercell gains nothing that matters in PBEsol, so the rearrangement is the defect's own, and reaches too far for this cell.", "The study goes on without counting those runs of the defect, so none of the numbers below is settled. That leaves no calculated state at a charge of +2 and −4, though one there may be stable. It may lie far lower, so any formation energy below may be far too high, and any charge beyond those that were calculated is a guess. As the Fermi level rises through the gap, the defect's charge goes from +1 to −1, then −3. (+1/−1) lies 1.80 eV above the valence-band top and 4.88 eV below the conduction-band bottom. It takes more than one electron at once (negative U), and there the charge 0 lies 0.46 eV higher. (−1/−3) lies 3.07 eV above the valence-band top and 3.61 eV below the conduction-band bottom. It takes more than one electron at once (negative U), and there the charge −2 lies 0.41 eV higher.", "At a charge of −3, with one unpaired electron and 82% of the atoms' spin on six O, its 6 nearest O (at first 2.09 Å away) move about 0.6 Å outwards. At a charge of −1, with one unpaired electron and 82% of the atoms' spin on four O, one O atom nearby moves 1.3 Å, and then has 1 O at 1.47 Å and 1 Si at 1.68 Å, while 4 other O atoms move 0.7 to 0.8 Å. At a charge of +1, with one unpaired electron and 80% of the atoms' spin on four O, one O atom nearby moves 1.3 Å, and then has 1 O at 1.47 Å and 1 Si at 1.69 Å, while 2 other O atoms move 0.8 Å towards the site.", "Formation energy, not settled: 7.58 eV with the Fermi level in mid-gap (7.87 eV at the valence-band top and −2.43 eV at the conduction-band bottom), under the conditions of growth that favour the defect most, with a chemical potential, counted from the element at 0 K, of −9.95 eV for Zr, in equilibrium with O₂ gas at 1000 K and 1 bar, solid K₂Si₂O₅ from the Materials Project and solid K₂Si₄O₉ from the Materials Project. Under the conditions that favour it least, it costs 8.00 eV more. Where the energy is below zero, the defect would form until it had moved the Fermi level.", "At a charge of −2 the defect can capture a hole from the valence-band top, which frees 3.48 eV. Its luminescence isn't settled, since the run at a charge of −1 with the atoms held didn't finish. This capture is at the level (−1/−2), 3.48 eV above the valence-band top and 3.20 eV below the conduction-band bottom. That isn't among the levels above, since the state at a charge of −2 misses being stable by 0.41 eV where it comes nearest. In that state, with two unpaired electrons and 81% of the atoms' spin on six O, its 6 nearest O (at first 2.09 Å away) move about 0.5 Å outwards.", "At a charge of +2, +1, 0, −1, −2 and −4 at least one starting structure didn't settle, or rearranged the whole cell, and is left out. At a charge of −2 or above, the vacancy's holes can bond the anions around it in many ways. So further starting structures brought those anions together, or moved one towards the empty site. The most promising new structures, if any, were also relaxed in r²SCAN, and count where it finds them clearly lower. A still lower one isn't ruled out.", "These further numbers aren't settled. States at a charge of +2, 0, −2 and −4 aren't counted, since the whole cell rearranged. If they are counted, then by r²SCAN's own states, at +2, +1, 0, −1, −2, −3 and −4, (+2/0) lies 1.14 eV above the valence-band top, (0/−1) lies 2.69 eV above the valence-band top, (−1/−2) lies 2.75 eV above the valence-band top and (−2/−4) lies 3.19 eV above the valence-band top. The formation energy in mid-gap is then 7.23 eV, under the conditions of growth that favour the defect most."], "on_the_method": {"known_error": "This sort of defect wasn't checked systematically, but donors' levels deeper than 0.1 eV were 0.4 eV from measured ones on average, and anion vacancies' 0.6 eV; formation energies were 0.5 eV off for Schottky and Frenkel pairs, nearly all in halides, and a like calculation of neutral oxygen vacancies was 0.8 eV off."}}, "run_times": {"this_property": ["Our DFT code, r²SCAN single point (30 atoms, 48 k-points): 14 s on 4 vCPUs (Intel Xeon 6975P-C).", "Our DFT code, HSE06 single point with band energies (30 atoms, 18 k-points, bands at 1 k-point): 97 s on 16 vCPUs (Intel Xeon).", "Our DFT code, r²SCAN single point with band energies (30 atoms, 75 k-points, bands at 4 k-points): 9 s on 16 vCPUs (Intel Xeon).", "Our DFT code, r²SCAN DFPT Γ-point phonons, permittivity and Born charges with their ground state (30 atoms, 48 k-points, further k-points of its own for the field's response): 2.6 min on 16 vCPUs (Intel Xeon).", "pydefect, finite-size charge corrections, 32 runs: 2 to 4 s each on 4 vCPUs, summing to 79 s.", "Its runs, timed or not, include those on the perfect crystal, and any on an element, but not those behind its hull of competing phases."]}}